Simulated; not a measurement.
{"material": "amorphous SiO₂/largely crystalline HfO₂ with an oxide layer of 75% Dy and 25% Lu", "family": "dipole layers between amorphous silica and largely crystalline hafnia", "design": {"dopant": "Dy", "codopant": "Lu", "share": 25}, "added_cations_1e14_per_cm2": {"Dy": 5.44, "Lu": 1.81}, "method": "Learned potentials made this structure. NEP89 quenched the two films, and PET-MAD relaxed them, and then, with every mass set to 25 u, melted the middle of the stack at 5000 K, held it at 3200 K for 4.5 ps, cooled it to 1400 K in 9 ps and then to 100 K, and relaxed it. r²SCAN in our DFT code at 500 eV (PAW, Γ point, dipole correction) then relaxed it for up to 12 steps, towards 0.12 eV/Å. Atoms tagged 0 stayed where the potentials put them, and those tagged 2 moved as one body. The undoped stacks' and crystalline oxides' values were calculated beforehand in our DFT code, with the same PAW files. A threshold shift is the vacuum step of a blank, which is the same stack with a layer of HfO₂, less this stack's. The learned potential is poor for open 4f shells, so it melted Y in place of Dy, and only the DFT relaxation tells the two apart. There Dy is trivalent, with its 4f electrons held in the core, so their levels are left out of the gap.", "check_against_measurements": "This method missed its check: for six elements, differences between mean shifts were 0.32 V off, where 0.25 was allowed and predicting no change gives 0.44. That supports a large change's direction, and not its size. The other quantities are unchecked. Measured with Dy alone, in other stacks: about −0.25 V from a 1 nm cap, of which an unknown share reached the interface (Van Elshocht et al., Journal of Vacuum Science and Technology B 27, 209, 2009). No measured shift was compared for Lu.", "limits": "There is no silicon channel, gate metal or fixed charge, and the layer was put at the interface by hand. The potentials have no explicit long-range electrostatics. PET-MAD's energies favour large dipoles more than r²SCAN's do, so it probably exaggerates differences between layers. The slab's free faces can set its gap. The melt's height is fixed by an assumed volume for each oxide, which the added thickness mostly repeats.", "note": "This is one small glass. Its step scatters from glass to glass by 0.6 to 1.2 V, depending on the layer, so only the mean of many is a prediction. A state's shares are as our DFT code divides it among the atoms, and another division would give other shares.", "caution": "Some of these results are doubtful; see the notes after them.", "zero_of_the_shifts": "The blank only adds HfO₂ to HfO₂, which should shift nothing, yet its vacuum step lies 0.26 ± 0.05 V from that of the stack with no layer, for an unknown cause. So the zero of these shifts is unsure by about that much, and those from the blank were mostly more negative than the measured ones.", "threshold_shift_of_all_cells_V": {"mean": -0.38, "standard_error": 0.07, "cells": 128, "mean_from_the_stack_with_no_layer": -0.116}, "r2SCAN": {"vacuum_step_hafnia_less_silica_eV": -1.987, "slab_gap_eV": 3.723, "highest_filled_state_shares": {"Si": 0.03, "O": 0.95, "Hf": 0.0, "Dy": 0.01, "Lu": 0.01}, "lowest_empty_state_shares": {"Si": 0.0, "O": 0.4, "Hf": 0.6, "Dy": 0.0, "Lu": 0.0}, "threshold_shift_V": 1.366, "largest_force_left_eV_per_angstrom": 0.1, "dopants": {"Dy": {"effective_coordination_number": 5.32, "oxygen_bond_angstrom": 2.286, "share_of_its_oxygens_on_Si": 0.87, "share_of_its_oxygens_on_Hf": 0.17}, "Lu": {"effective_coordination_number": 5.0, "oxygen_bond_angstrom": 2.218, "share_of_its_oxygens_on_Si": 0.91, "share_of_its_oxygens_on_Hf": 0.27}}, "Si_O_Si_bridges": 35, "oxygens_on_one_Si": 26, "O_O_bonds": 0}, "structure_from_the_learned_potentials": {"cell_angstrom": [10.5, 10.5, 30.0], "elements": "Si O O Si Si O O O O Si O O O Si O Si O Si O O O O Si O Si Si Si Si O O Si O O O Si Si Si Si O O O O Si O O O Si O O O O O O O O Si O O O O O O O O O Si O Si O Si O Si O O O Hf O O Hf O Hf Hf Hf O O Hf Hf O Hf O O O Hf O Hf O O O O O Hf Hf O O Hf O Hf O O O O O O Hf Hf O O Hf O O O O O Hf O Hf O O O Hf O Hf O O O Hf Hf O O Hf O O O O O O O O Dy O O Lu O Dy Dy O O Lu Dy Dy O Dy O O", "tags": "01111010111010101101110001110011001101001000010100111111110111100010000121221121212121122221121111212221221111211112212212112222221221121211212111111111111111111111", "positions_angstrom": [[6.169, 8.598, 8.85], [0.349, 10.054, 12.106], [10.048, 3.055, 10.246], [0.871, 8.967, 11.136], [8.214, 6.241, 12.111], [3.147, 6.063, 7.09], [1.279, 7.389, 11.821], [7.966, 6.501, 6.347], [5.616, 8.071, 10.307], [7.568, 0.009, 13.638], [5.695, 10.128, 16.914], [3.481, 0.656, 8.51], [6.472, 5.993, 11.872], [1.668, 5.991, 7.78], [7.332, 0.022, 12.06], [1.436, 3.488, 6.481], [3.493, 0.031, 14.964], [5.56, 4.173, 15.665], [7.749, 8.847, 9.041], [0.88, 5.587, 15.091], [5.64, 1.046, 10.435], [2.395, 8.928, 10.431], [9.06, 3.06, 6.827], [9.16, 4.525, 7.471], [2.323, 1.757, 8.698], [10.254, 3.934, 11.586], [5.264, 7.21, 11.63], [2.442, 7.29, 10.616], [2.502, 4.258, 5.468], [5.231, 5.897, 5.69], [8.934, 7.976, 9.704], [7.11, 2.685, 11.77], [0.892, 1.212, 9.219], [1.892, 6.64, 9.26], [7.185, 1.267, 11.017], [0.487, 2.201, 16.972], [6.396, 6.218, 6.834], [2.35, 9.444, 15.466], [6.425, 4.864, 7.771], [9.197, 1.808, 7.86], [8.516, 6.195, 13.677], [5.918, 7.503, 7.69], [6.14, 3.351, 7.194], [2.119, 2.193, 7.145], [5.834, 2.175, 8.264], [2.825, 2.852, 9.795], [3.899, 4.96, 6.118], [10.019, 3.266, 13.071], [10.445, 3.09, 5.886], [4.702, 3.563, 6.445], [2.208, 9.935, 17.022], [2.077, 1.967, 12.234], [8.968, 0.591, 14.209], [9.128, 5.102, 11.41], [3.77, 6.561, 11.22], [2.575, 3.224, 11.402], [3.923, 3.882, 12.0], [8.549, 1.043, 10.106], [7.493, 2.953, 6.312], [4.925, 7.807, 13.077], [8.447, 7.553, 11.209], [10.321, 8.761, 9.902], [0.265, 3.966, 19.221], [9.209, 6.753, 8.678], [0.376, 6.528, 6.86], [5.028, 0.92, 8.928], [8.842, 10.249, 16.864], [9.854, 1.72, 9.343], [5.696, 10.062, 8.428], [9.309, 6.097, 7.23], [1.32, 4.409, 7.841], [0.459, 6.18, 16.592], [7.363, 10.114, 22.714], [1.893, 6.298, 20.334], [2.109, 2.379, 24.48], [5.613, 3.75, 23.004], [7.043, 5.846, 19.516], [7.278, 0.877, 18.668], [3.865, 6.334, 24.107], [2.144, 8.812, 20.873], [2.112, 3.749, 23.007], [5.616, 10.002, 18.896], [9.112, 9.001, 23.007], [7.422, 8.838, 18.908], [5.615, 5.189, 24.531], [7.335, 2.118, 20.359], [0.386, 7.626, 20.446], [7.361, 7.589, 22.523], [0.365, 6.336, 24.107], [0.36, 7.588, 22.523], [9.112, 7.63, 24.48], [3.845, 0.818, 18.642], [2.177, 10.016, 19.015], [5.614, 10.439, 24.53], [2.255, 4.637, 18.992], [5.581, 0.873, 20.533], [9.38, 6.412, 19.988], [8.946, 3.541, 20.842], [2.11, 7.629, 24.482], [1.259, 1.591, 15.673], [2.112, 9.0, 23.008], [7.364, 6.335, 24.106], [3.857, 7.588, 22.524], [9.167, 1.031, 20.4], [0.363, 1.086, 24.105], [0.362, 10.113, 22.717], [0.33, 2.274, 20.364], [5.623, 8.392, 20.791], [2.008, 1.017, 20.411], [1.351, 4.396, 11.535], [0.359, 2.337, 22.521], [5.79, 5.135, 16.938], [9.566, 5.336, 17.062], [8.931, 4.749, 18.954], [7.518, 7.553, 20.414], [9.112, 10.439, 24.53], [3.856, 2.337, 22.521], [5.627, 4.573, 18.84], [0.364, 4.865, 22.717], [2.113, 10.438, 24.531], [2.199, 3.494, 20.84], [5.61, 2.38, 24.476], [10.475, 7.683, 16.524], [3.708, 7.443, 20.425], [2.115, 5.187, 24.532], [3.863, 1.086, 24.105], [9.11, 2.38, 24.476], [3.863, 4.864, 22.717], [5.61, 7.63, 24.478], [9.113, 3.751, 23.005], [7.392, 3.404, 18.681], [7.363, 1.087, 24.103], [3.862, 10.113, 22.717], [0.346, 9.049, 19.003], [4.162, 5.852, 19.363], [5.612, 9.001, 23.006], [3.873, 2.078, 20.37], [7.358, 2.34, 22.52], [5.646, 3.47, 20.795], [9.078, 10.16, 18.817], [9.114, 5.189, 24.53], [9.113, 8.786, 20.921], [7.364, 4.866, 22.715], [3.839, 8.778, 18.947], [6.943, 3.88, 14.786], [9.513, 2.713, 16.47], [0.254, 1.227, 18.353], [7.467, 8.969, 14.214], [5.279, 9.201, 14.886], [4.502, 4.834, 14.585], [1.811, 3.084, 17.484], [3.371, 1.556, 16.596], [6.348, 0.713, 14.461], [2.832, 6.242, 13.967], [0.615, 1.142, 13.531], [0.998, 9.559, 14.624], [5.161, 2.687, 16.244], [5.836, 3.976, 12.72], [9.48, 8.965, 15.214], [7.316, 1.362, 16.396], [1.664, 5.951, 17.63], [9.227, 4.41, 14.833], [3.938, 3.387, 18.811], [3.112, 7.991, 15.231]]}, "structure_after_r2SCAN": {"cell_angstrom": [10.5, 10.5, 30.0], "elements": "Si O O Si Si O O O O Si O O O Si O Si O Si O O O O Si O Si Si Si Si O O Si O O O Si Si Si Si O O O O Si O O O Si O O O O O O O O Si O O O O O O O O O Si O Si O Si O Si O O O Hf O O Hf O Hf Hf Hf O O Hf Hf O Hf O O O Hf O Hf O O O O O Hf Hf O O Hf O Hf O O O O O O Hf Hf O O Hf O O O O O Hf O Hf O O O Hf O Hf O O O Hf Hf O O Hf O O O O O O O O Dy O O Lu O Dy Dy O O Lu Dy Dy O Dy O O", "tags": "01111010111010101101110001110011001101001000010100111111110111100010000121221121212121122221121111212221221111211112212212112222221221121211212111111111111111111111", "positions_angstrom": [[6.169, 8.598, 8.85], [0.381, 10.193, 11.889], [10.031, 3.09, 10.187], [0.907, 9.042, 11.003], [8.232, 6.299, 12.06], [3.147, 6.063, 7.09], [1.291, 7.491, 11.753], [7.966, 6.501, 6.347], [5.604, 8.082, 10.291], [7.513, 0.0, 13.492], [5.654, 10.167, 16.68], [3.481, 0.656, 8.51], [6.512, 6.002, 11.785], [1.668, 5.991, 7.78], [7.314, -0.053, 11.919], [1.436, 3.488, 6.481], [3.434, 0.022, 14.7], [5.605, 4.179, 15.476], [7.749, 8.847, 9.041], [0.906, 5.566, 14.831], [5.614, 1.068, 10.435], [2.441, 8.967, 10.325], [9.06, 3.06, 6.827], [9.16, 4.525, 7.471], [2.323, 1.757, 8.698], [10.262, 3.982, 11.504], [5.276, 7.186, 11.58], [2.458, 7.341, 10.567], [2.502, 4.258, 5.468], [5.231, 5.897, 5.69], [8.962, 8.005, 9.665], [7.177, 2.659, 11.702], [0.892, 1.212, 9.219], [1.892, 6.64, 9.26], [7.19, 1.243, 10.948], [0.487, 2.175, 16.752], [6.396, 6.218, 6.834], [2.296, 9.424, 15.203], [6.425, 4.864, 7.771], [9.197, 1.808, 7.86], [8.548, 6.303, 13.624], [5.918, 7.503, 7.69], [6.14, 3.351, 7.194], [2.119, 2.193, 7.145], [5.834, 2.175, 8.264], [2.826, 2.894, 9.743], [3.899, 4.96, 6.118], [10.037, 3.282, 12.966], [10.445, 3.09, 5.886], [4.702, 3.563, 6.445], [2.193, 9.904, 16.766], [2.1, 2.079, 12.202], [8.895, 0.612, 14.068], [9.119, 5.137, 11.372], [3.759, 6.584, 11.187], [2.571, 3.311, 11.327], [3.913, 4.009, 11.876], [8.564, 1.019, 10.076], [7.493, 2.953, 6.312], [4.943, 7.731, 13.033], [8.512, 7.615, 11.19], [10.353, 8.792, 9.784], [0.269, 3.948, 18.98], [9.209, 6.753, 8.678], [0.376, 6.528, 6.86], [5.028, 0.92, 8.928], [8.838, 10.19, 16.624], [9.854, 1.72, 9.343], [5.696, 10.062, 8.428], [9.309, 6.097, 7.23], [1.32, 4.409, 7.841], [0.515, 6.164, 16.327], [7.355, 10.048, 22.422], [1.882, 6.273, 20.028], [2.101, 2.312, 24.188], [5.605, 3.684, 22.712], [7.051, 5.75, 19.318], [7.29, 0.815, 18.416], [3.857, 6.267, 23.815], [2.142, 8.769, 20.589], [2.105, 3.682, 22.714], [5.613, 9.962, 18.636], [9.104, 8.934, 22.715], [7.4, 8.764, 18.607], [5.608, 5.122, 24.238], [7.341, 2.066, 20.075], [0.377, 7.587, 20.152], [7.353, 7.522, 22.231], [0.357, 6.269, 23.815], [0.352, 7.521, 22.23], [9.105, 7.563, 24.188], [3.833, 0.772, 18.396], [2.181, 9.965, 18.743], [5.606, 10.372, 24.238], [2.274, 4.598, 18.72], [5.581, 0.826, 20.259], [9.377, 6.406, 19.634], [8.936, 3.502, 20.555], [2.102, 7.562, 24.19], [1.272, 1.58, 15.466], [2.104, 8.933, 22.716], [7.356, 6.268, 23.814], [3.85, 7.521, 22.232], [9.165, 0.986, 20.15], [0.355, 1.019, 23.812], [0.355, 10.046, 22.424], [0.327, 2.223, 20.072], [5.616, 8.354, 20.514], [1.993, 0.976, 20.138], [1.344, 4.48, 11.444], [0.351, 2.27, 22.228], [5.854, 5.16, 16.727], [9.628, 5.317, 16.816], [8.936, 4.7, 18.679], [7.508, 7.496, 20.119], [9.105, 10.372, 24.238], [3.848, 2.27, 22.229], [5.637, 4.512, 18.593], [0.356, 4.798, 22.425], [2.106, 10.371, 24.239], [2.207, 3.449, 20.564], [5.602, 2.313, 24.184], [10.525, 7.664, 16.291], [3.706, 7.4, 20.132], [2.108, 5.12, 24.24], [3.855, 1.019, 23.813], [9.102, 2.313, 24.184], [3.855, 4.797, 22.425], [5.602, 7.563, 24.186], [9.105, 3.684, 22.712], [7.398, 3.338, 18.389], [7.356, 1.02, 23.811], [3.854, 10.046, 22.425], [0.343, 9.02, 18.735], [4.173, 5.79, 19.123], [5.604, 8.934, 22.714], [3.863, 2.033, 20.089], [7.35, 2.273, 22.228], [5.647, 3.411, 20.523], [9.062, 10.099, 18.566], [9.106, 5.122, 24.238], [9.094, 8.74, 20.628], [7.356, 4.799, 22.422], [3.842, 8.723, 18.656], [6.987, 3.879, 14.604], [9.512, 2.7, 16.267], [0.225, 1.197, 18.107], [7.399, 8.977, 14.084], [5.22, 9.222, 14.701], [4.541, 4.816, 14.409], [1.819, 3.033, 17.28], [3.395, 1.525, 16.347], [6.282, 0.735, 14.256], [2.858, 6.189, 13.741], [0.569, 1.193, 13.386], [0.924, 9.575, 14.4], [5.197, 2.703, 16.058], [5.842, 3.95, 12.572], [9.447, 8.89, 14.979], [7.364, 1.356, 16.149], [1.74, 5.897, 17.332], [9.229, 4.43, 14.67], [3.954, 3.336, 18.538], [3.043, 7.976, 14.979]]}, "notes_on_the_results": {"known_limit": "Where our DFT code holds a lanthanide's 4f shell in the core, it uses pslibrary's PAW files with an added f projector. That projector was set by agreement with VASP, so a repeat in VASP isn't wholly independent. "}, "run_times": ["melt and quench of 2 cells with the learned potential PET-MAD, 64 runs (164 atoms): 1,991 to 6,834 s each on 4 vCPUs (AMD EPYC, Intel Xeon).", "r²SCAN relaxation in our DFT code, 128 runs (164 atoms): 151 to 884 s each on 16 vCPUs (AMD EPYC, Intel Xeon).", "HSE06 single point in our DFT code, 4 runs (164 atoms): 485 to 964 s each on 16 vCPUs (AMD EPYC, Intel Xeon)."]}